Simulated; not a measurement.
{"formula": "Pd2Al3", "space_group": "P-3m1", "property": "barrier to an atom's migration", "of": {"atom": "Al", "mechanism": "interstitial", "path": "the easiest"}, "method": {"name": "r²SCAN in a supercell, on paths from nudged elastic bands in the learned potential PET-MAD", "program": "The DFT code, with UPET 0.3.1 and ASE 3.30 for the paths"}, "notes": ["The barrier is the least energy, above the lowest form of one isolated interstitial, at which the hops that were found join into an endless path. The energy to make the interstitial, its binding to other defects, and zero-point motion are left out.", "The supercell has 45 atoms and repeats every 8.9 Å, with the crystal's lattice held. The interstitial is neutral, since the crystal is a metal.", "The potential's own values, the hops' lengths, the neighbours at the saddle and the size corrections come from structures that the learned potential PET-MAD relaxed and DFT didn't. The potential was trained on r²SCAN.", "Each energy has its own size correction, for the strain between the defect and its periodic copies, which the potential finds in a cell of 270 atoms.", "Fixed settings of the search for hops, unless a run says otherwise: BFGS relaxes the defect's forms to 0.015 eV/Å or for 150 steps, whichever comes first. A band starts with 5 to 9 images between its ends, and has springs of 1 eV/Å² and the improved tangent. FIRE moves it to 0.3 eV/Å or for 25 steps, and then, with its top image climbing and looser limits for the others, to 0.04 eV/Å or for 80 steps. A band that passes a resting place is split there. A top image that hasn't settled is then moved on its own, by BFGS. A hop is given up if its ends relax to other places, if over 0.12 eV/Å is left on its top image, or if an atom jumps over 2.2 Å between images. In a larger cell BFGS relaxes each form and saddle to 0.01 eV/Å or for 110 steps, with a saddle kept from moving along its band. Any band still running 120 minutes into the search is stopped, and so is any relaxation at 180 minutes.", "Fixed settings of DFT's correction of a hop: it takes up to 10 quasi-Newton steps, which start from the potential's force constants and move no atom over 0.2 Å. They end once the next is predicted to change the energy by under 0.02 eV, or 0.06 after the last that is allowed, and that change is added. A saddle whose first forces reach 0.15 eV/Å (rms) is also tested by a step off it, if any step is left."], "caution": "Some of these results are doubtful; see the notes after them.", "values": {"barrier_eV": 0.58, "path_crosses_the_crystal": "along c", "hops_calculated_in_DFT": [{"between": "two like interstitial sites", "atoms_move_by_Å": [2.62, 2.54], "saddle_above_the_lowest_form_eV": 0.58}], "neighbours_of_the_atom_that_moves_farthest": {"at_the_limiting_saddle": "3 Pd at 2.49 Å and 4 Al at 2.66 to 2.76 Å", "nearest_other_atom_there": "Al at 3.12 Å", "nearest_Pd_there_had_they_not_moved": "2.50 Å", "nearest_Pd_when_it_is_on_its_lattice_site": "6 at 2.57 Å"}, "size_correction_in_the_barrier_eV": 0.05, "by_the_learned_potential_alone": {"barrier_eV": 0.53, "energies_along_the_limiting_hop_without_size_correction_eV": [0.0, 0.04, 0.15, 0.48, 0.1, 0.05, 0.0], "limiting_hop_bows_by_Å": 0.0}}, "structure": {"cell": {"a": 4.219, "c": 5.158}, "sites": [["Pd", "2d", "1/3", "2/3", 0.1572], ["Al", "1a", 0, 0, 0], ["Al", "2d", "1/3", "2/3", 0.6458]], "relaxed_in": "r²SCAN", "starting_structure": "a calculated one from the Materials Project"}, "ground_state": {"method": "r²SCAN", "program": "dft", "energy_above_hull_meV_per_atom": 0, "magnetic_order": "none"}, "notes_on_the_results": {"notes": ["As the potential relaxes it, without DFT, the interstitial is at (0.00, 0.00, 0.50), with 8 Al at 2.69 to 2.88 Å and 6 Pd at 2.88 to 2.95 Å.", "For the interstitial and the saddle, DFT's energy is that of a structure which the potential relaxed and DFT didn't, since DFT's forces on it were already small.", "On the potential's interstitial and saddle, r²SCAN found forces of 0.07 eV/Å (rms), so small that the energy to be gained by relaxing was only estimated.", "Joining hops into one network in all three directions takes 1.07 eV, by a calculation that rests partly on structures which only the potential relaxed.", "In the supercell the potential has 0.48 eV for the saddle that limits its own easiest path, and on the same structures, with no atom moved, a second potential, PET-OMat, has 0.47 eV.", "The search follows a limited number of forms and hops, and can miss a lower path. Of 3 candidate hops, 2 were followed to a saddle."]}, "run_times": {"this_property": ["The learned potential PET-MAD, relaxations and nudged elastic bands for an interstitial's hops (46 atoms, at least 2 paths, minima and saddles relaxed again with 271 atoms): 64 s on 16 vCPUs (AMD EPYC).", "The learned potential PET-MAD, finite-difference Hessian to precondition DFT's steps, 2 runs (46 atoms): 30 to 31 s each on 4 vCPUs (AMD EPYC).", "r²SCAN single point, 2 runs (46 atoms, 108 k-points): 19 to 28 s each on 16 vCPUs (AMD EPYC).", "Together these used 34 vCPU-minutes."]}}